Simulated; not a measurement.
{"formula": "MnCuAu4", "space_group": "C2/m", "property": "electric field gradients and quadrupole couplings", "method": {"name": "r²SCAN", "program": "dft", "known_error": "These runs use the DFT code's usual PAW data, as the ground state did."}, "notes": ["The gradients are for atoms at rest. Vzz is the tensor's principal value of largest size. A coupling is the size of eQVzz/h, for the isotope's tabulated quadrupole moment Q (Stone, IAEA, INDC(NDS)-0833, 2021). A site's number counts its element's sites in the structure's order.", "Spin–orbit coupling is left out, which can move the gradients at and beside Au. In our tests it moved some heavy elements' by next to nothing, and Bi's in Bi₂Se₃ by over half.", "The gradients are those of the magnetic state, whose order, uneven filling of the orbitals or slight distortion can give a site a gradient or an asymmetry that the structure's symmetry forbids. Where it makes a site's atoms differ, the largest is given. An NQR line leaves out the hyperfine field of that order, which would split it.", "The remaining notes are on the crystal's structure and ground state.", "r²SCAN can give a metal moments that are too large, or that the real one lacks, and can choose the wrong order."], "caution": "Some of these results are doubtful; see the notes after them.", "structure": {"cell": {"a": 9.504, "b": 3.647, "c": 5.896, "beta": 107.75}, "sites": [["Mn", "2a", 0, 0, 0], ["Cu", "2c", 0, 0, 0.5], ["Au", "4i", 0.3391, 0, 0.1736], ["Au", "4i", 0.3462, 0, 0.6668]], "relaxed_in": "r²SCAN", "starting_structure": "a calculated one from the Alexandria database"}, "values": {"sites": {"Mn": {"Vzz_1e21_V_per_m2": -1.65, "asymmetry": 0.5, "isotope": "55Mn", "quadrupole_coupling_size_MHz": 13.2, "highest_NQR_line_MHz": 3.78}, "Cu": {"Vzz_1e21_V_per_m2": -1.16, "asymmetry": 0.43, "isotope": "63Cu", "quadrupole_coupling_size_MHz": 6.16, "highest_NQR_line_MHz": 3.17}, "Au1": {"Vzz_1e21_V_per_m2": 6.78, "asymmetry": 0.57, "Vzz_axis": "along b", "isotope": "197Au", "quadrupole_coupling_size_MHz": 89.7, "highest_NQR_line_MHz": 47.2}, "Au2": {"Vzz_1e21_V_per_m2": 6.71, "asymmetry": 0.58, "Vzz_axis": "along b", "isotope": "197Au", "quadrupole_coupling_size_MHz": 88.7, "highest_NQR_line_MHz": 46.7}}}, "ground_state": {"method": "r²SCAN", "program": "dft", "energy_above_hull_meV_per_atom": 25, "magnetic_order": "antiferromagnetic"}, "notes_on_the_results": {"notes": ["By Löwdin's projections in the DFT code, Au1's d orbitals hold 9.75 electrons, and dxy + dx²−y² − (dxz + dyz)/2 − dz² is 0.00, with z along the axis of Vzz; Au2's d orbitals hold 9.75 electrons, and dxy + dx²−y² − (dxz + dyz)/2 − dz² is 0.00, with z along the axis of Vzz. These counts move charge from anions to cations, so they compare only between sites with like neighbours, and to about 0.03 electron. A positive imbalance makes Vzz more positive, but uneven p orbitals, which aren't counted, often outweigh it.", "The gradient at Au1 and Au2 is less sure than the known error says. Those of linear gold(I) were 11 to 38% too small, and those of square-planar gold(III) up to 1.9 mm/s off, most of all where the measured one is near zero.", "At Mn and Cu, a coarser mesh of k-points may change the gradient by up to a quarter, or by 0.04 × 10²¹ V/m² where it is small."]}, "run_times": {"this_property": ["r²SCAN single point with electric field gradients (12 atoms, 1,080 k-points, spin-polarised): 74 s on 16 vCPUs (AMD EPYC).", "r²SCAN single point with electric field gradients on a coarser k-mesh as a check (12 atoms, 432 k-points, spin-polarised): 58 s on 16 vCPUs (Intel Xeon).", "r²SCAN single point (12 atoms, 432 k-points, spin-polarised): 73 s on 16 vCPUs (AMD EPYC).", "Together these used 55 vCPU-minutes."]}}